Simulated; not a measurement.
{"formula": "C14H16N2O3", "space_group": "P-1", "property": "band gap", "method": {"name": "HSE06, without phonons or spin–orbit coupling, but for the values that name the coupling", "program": "dft", "known_error": ""}, "notes": ["Coordinates of k are in the reciprocal axes of the conventional cell."], "values": {"band_gap_eV": 3.38, "gap_type": "indirect, but nearly direct", "valence_top_at": "zone-boundary point k = (0, 0.5, 0)", "conduction_bottom_at": "zone-boundary point k = (0.5, 0.5, 0.5)", "least_direct_gap_eV": 3.4, "least_direct_gap_at": "zone-boundary point k = (0, 0.5, 0.5)", "band_gap_with_spin_orbit_eV": 3.38}, "structure": {"cell": {"a": 7.411, "b": 8.313, "c": 11.411, "alpha": 69.87, "beta": 84.88, "gamma": 66.7}, "sites": [["C", "2i", 0.0001, 0.1291, 0.1325], ["C", "2i", 0.1263, 0.6841, 0.9524], ["C", "2i", 0.2046, 0.2561, 0.7133], ["C", "2i", 0.2344, 0.5009, 0.5406], ["C", "2i", 0.2411, 0.5247, 0.9197], ["C", "2i", 0.2504, 0.932, 0.5418], ["C", "2i", 0.2516, 0.4078, 0.4579], ["C", "2i", 0.2518, 0.6751, 0.4974], ["C", "2i", 0.285, 0.4846, 0.3316], ["C", "2i", 0.2916, 0.7477, 0.3733], ["C", "2i", 0.3049, 0.373, 0.2516], ["C", "2i", 0.3075, 0.6535, 0.2907], ["C", "2i", 0.3267, 0.3859, 0.0296], ["C", "2i", 0.4645, 0.1906, 0.0511], ["H", "2i", 0.088, 0.9398, 0.8048], ["H", "2i", 0.0858, 0.0394, 0.0796], ["H", "2i", 0.0987, 0.141, 0.1918], ["H", "2i", 0.0865, 0.2463, 0.6687], ["H", "2i", 0.1415, 0.0349, 0.4664], ["H", "2i", 0.1766, 0.2326, 0.8118], ["H", "2i", 0.2279, 0.9759, 0.6231], ["H", "2i", 0.2365, 0.2757, 0.4884], ["H", "2i", 0.2567, 0.5145, 0.8271], ["H", "2i", 0.3111, 0.8781, 0.3409], ["H", "2i", 0.3472, 0.1542, 0.7011], ["H", "2i", 0.3367, 0.712, 0.1944], ["H", "2i", 0.3979, 0.9157, 0.5102], ["H", "2i", 0.3988, 0.0923, 0.1033], ["H", "2i", 0.4018, 0.8446, 0.8958], ["H", "2i", 0.5045, 0.1726, 0.9608], ["O", "2i", 0.202, 0.4392, 0.6634], ["O", "2i", 0.2293, 0.7581, 0.5834], ["O", "2i", 0.3554, 0.2039, 0.2929], ["N", "2i", 0.1413, 0.6496, 0.0738], ["N", "2i", 0.2651, 0.4654, 0.122]], "relaxed_in": "r²SCAN+rVV10", "starting_structure": "a measured one from the Crystallography Open Database"}, "ground_state": {"method": "r²SCAN+rVV10", "program": "dft", "energy_above_hull_meV_per_atom": 222, "band_gap_eV": 2.59, "magnetic_order": "none"}, "notes_on_the_results": {"notes": ["Spin–orbit coupling doesn't change the gap in r²SCAN on this structure, and so is taken not to change HSE06's.", "The remaining notes are on the crystal's structure and ground state.", "Its volume ends 5% smaller than in the measured structure from which it began. The calculation leaves out thermal and zero-point expansion."]}, "run_times": {"this_property": ["HSE06 single point with band energies (70 atoms, 18 k-points, bands at 7 k-points): 18 s on 32 vCPUs (AMD EPYC).", "r²SCAN single point, 2 runs (70 atoms): 5 s (18 k-points) and 20 s (75 k-points) on 16 vCPUs.", "r²SCAN single point with band energies, 3 runs (70 atoms, 18 k-points): from 15 s (bands at 30 k-points) to 39 s (bands at 94 k-points) on 16 vCPUs (Intel Xeon), summing to 92 s.", "r²SCAN+SOC single point with band energies (70 atoms, 18 k-points, with a search for the band edges over many further k-points): 58 s on 16 vCPUs (Intel Xeon).", "Together these used 56 vCPU-minutes.", "Of these, the runs added for a study of the band edges with spin–orbit coupling (methods run: r²SCAN, r²SCAN+SOC) used 47 vCPU-minutes.", "A calculation may also rest on runs that weren't added for it."]}}